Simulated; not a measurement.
{"formula": "C18H8B2N4O4", "space_group": "P-1", "property": "Bader charges", "method": {"name": "r²SCAN+rVV10, with Bader's analysis of the density", "program": "our DFT code", "known_error": "In our tests on over 100 crystals, our DFT code's and VASP's mean charges of an element differed by 0.01 e in the median, and by about 0.3 e at most, in perchlorates, where our DFT code's match a calculation with all the electrons."}, "notes": ["Sites are numbered by element in the order of the structure's list, and are given only where an element's atoms differ by 0.05 e or more.", "A Bader charge is not an oxidation state: in a salt it's usually smaller, and in an alloy it also counts how the atoms share the space.", "Our own script averages the atoms' charges, and gives any maximum of the density on a bond between two like atoms of a non-metal or metalloid to those atoms."], "caution": "The crystal's structure or ground state is in some doubt; see the notes after the results.", "structure": {"cell": {"a": 5.755, "b": 5.941, "c": 12.451, "alpha": 100.1, "beta": 95.9, "gamma": 107.95}, "sites": [["C", "2i", 0.0434, 0.2751, 0.0818], ["C", "2i", 0.068, 0.6036, 0.985], ["C", "2i", 0.1336, 0.3905, 0.7473], ["C", "2i", 0.1292, 0.6951, 0.6497], ["C", "2i", 0.1246, 0.4181, 0.3867], ["C", "2i", 0.1216, 0.7234, 0.2895], ["C", "2i", 0.2652, 0.604, 0.7172], ["C", "2i", 0.257, 0.6292, 0.3579], ["C", "2i", 0.3246, 0.7105, 0.027], ["H", "2i", 0.232, 0.3072, 0.798], ["H", "2i", 0.2153, 0.8896, 0.2646], ["H", "2i", 0.4628, 0.6911, 0.7445], ["H", "2i", 0.4529, 0.7179, 0.3882], ["B", "2i", -0.0007, 0.1007, 0.4607], ["O", "2i", 0.2095, 0.8945, 0.6049], ["O", "2i", 0.2075, 0.2913, 0.4547], ["N", "2i", 0.1323, 0.1695, 0.1332], ["N", "2i", 0.467, 0.2044, 0.9365]], "relaxed_in": "r²SCAN+rVV10", "starting_structure": "a measured one from the Crystallography Open Database"}, "values": {"mean_charges_e": {"C": 0.35, "H": 0.1, "B": 1.54, "O": -1.36, "N": -1.18}, "charges_of_unlike_sites_e": {"C1": 1.01, "C2": 0.26, "C3": -0.06, "C4": 0.49, "C5": 0.48, "C6": -0.05, "C7": 0.01, "C8": 0.01, "C9": 1.0}, "mean_basin_volumes_Å3": {"C": 9.8, "H": 6.5, "B": 5.4, "O": 16.5, "N": 21.4}}, "ground_state": {"method": "r²SCAN+rVV10", "program": "our DFT code", "energy_above_hull_meV_per_atom": 457, "magnetic_order": "none"}, "notes_on_the_results": {"notes": ["The remaining notes are on the crystal's structure and ground state.", "Its volume ends 6% smaller than in the measured structure from which it began. The calculation leaves out thermal and zero-point expansion.", "In our tests on crystals of molecules, so narrow a gap in r²SCAN+rVV10 was typically 25 to 40% narrower than HSE06's, which may itself be too narrow."]}, "run_times": {"this_property": ["Our DFT code, r²SCAN+rVV10 single point with Bader charges (36 atoms, 120 k-points): 24 s on 16 vCPUs (AMD EPYC)."]}}